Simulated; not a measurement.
{"series": "Mn adatoms on TiN(111), with different endings", "what_changes": "the surface's ending", "about": "These values are gathered from the members' own records, and the series may have further members that aren't given here. A pair of members is compared in the methods that have both. The methods disagree on it if two put it in opposite orders, each by more than any stated margin, and it's otherwise too close to tell if one is within that margin. Signs are counted likewise. A percentage is null where the mean size is within the margin. Agreement between methods doesn't show that they're right.", "quantities": [{"quantity": "barrier for hopping, in the easiest direction, in eV", "methods_and_checks": ["Plane-wave PAW in the DFT code. Sites and paths were searched on a learned potential that was corrected to each member's first method, and were converged in every semilocal one, while any hybrid's values are single points. A barrier for hopping is the highest saddle on the lowest route that was found from the adatom's lowest site to a copy of it, less that site's energy. On flat faces, mostly of metals, r²SCAN+rVV10's barriers have a median error of 26% against 87 measurements, which misses our mark of 20%. Only 9 of them weren't on metals."], "members": [{"member": "TiN(111), with a full layer of NH in the places of the next N", "note": "Its own record lists a doubt, and the adatom is only metastable on the surface. The search's lowest site opens no bond of the surface's caps. A separate start, with the atom inside one of the surface's bonds to H, ended with one N–H bond open, 0.51 eV lower in r²SCAN+rVV10. So any barriers are those of a metastable adatom, and the barrier to that reaction wasn't calculated. Any adsorption energy in this series is that of the opened structure.", "r²SCAN+rVV10": 0.568, "rev-vdW-DF2": 0.78, "RPBE": 0.594}, {"member": "TiN(111), with a full layer of O in the places of the next N", "r²SCAN+rVV10": 0.399, "RPBE": 0.405}], "agreement": {"margin": 0.02, "all methods": {"on_each_member's_sign": {"agree": 2, "disagree": 0}, "on_each_pair's_order": {"agree": 1, "disagree": 0}}, "RPBE against r²SCAN+rVV10": {"on_each_member's_sign": {"agree": 2, "disagree": 0}, "on_each_pair's_order": {"agree": 1, "disagree": 0}, "mean_difference": 0.016, "mean_absolute_difference_as_percent_of_the_mean_size": 3.3, "mean_absolute_difference_in_changes_between_members_as_percent_of_their_mean_size": 11.8}}}, {"quantity": "adsorption energy, in eV", "methods_and_checks": ["Plane-wave PAW in the DFT code. Sites and paths were searched on a learned potential that was corrected to each member's first method, and were converged in every semilocal one, while any hybrid's values are single points. An adsorption energy is from the clean slab and the free atom, and is negative where the atom binds. Against 26 measured adsorption energies of metal atoms, nearly all on metals, r²SCAN+rVV10's median error is 26% (0.53 eV; always guessing the measured median gives 15%), and it binds too strongly in 21. That misses our mark of 10%."], "members": [{"member": "TiN(111), with a full layer of NH in the places of the next N", "note": "Its own record lists a doubt, and the adatom is only metastable on the surface. The search's lowest site opens no bond of the surface's caps. A separate start, with the atom inside one of the surface's bonds to H, ended with one N–H bond open, 0.51 eV lower in r²SCAN+rVV10. So any barriers are those of a metastable adatom, and the barrier to that reaction wasn't calculated. Any adsorption energy in this series is that of the opened structure.", "r²SCAN+rVV10": -2.794, "rev-vdW-DF2": -2.66, "RPBE": -2.114}, {"member": "TiN(111), with a full layer of O in the places of the next N", "r²SCAN+rVV10": -2.724, "rev-vdW-DF2": -2.659, "RPBE": -2.075}, {"member": "bare TiN(111), ending in Ti", "note": "Its own record lists a doubt.", "rev-vdW-DF2": -3.139, "r²SCAN+rVV10": -3.052, "RPBE": -2.722}], "agreement": {"margin": 0.02, "all methods": {"on_each_member's_sign": {"agree": 3, "disagree": 0}, "on_each_pair's_order": {"agree": 2, "disagree": 0, "too_close_to_tell": 1}}, "rev-vdW-DF2 against r²SCAN+rVV10": {"on_each_member's_sign": {"agree": 3, "disagree": 0}, "on_each_pair's_order": {"agree": 2, "disagree": 0, "too_close_to_tell": 1}, "mean_difference": 0.0373, "mean_absolute_difference_as_percent_of_the_mean_size": 3.3, "mean_absolute_difference_in_changes_between_members_as_percent_of_their_mean_size": 67.4}, "RPBE against r²SCAN+rVV10": {"on_each_member's_sign": {"agree": 3, "disagree": 0}, "on_each_pair's_order": {"agree": 3, "disagree": 0}, "mean_difference": 0.553, "mean_absolute_difference_as_percent_of_the_mean_size": 19.4, "mean_absolute_difference_in_changes_between_members_as_percent_of_their_mean_size": 106.7}}}]}